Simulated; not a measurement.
{"formula": "Y2Ni2Te", "space_group": "P-6m2", "property": "magnetic moments under pressure", "method": {"name": "r²SCAN, from cells of slightly less and more volume with the shape and atoms relaxed, at 0 K", "program": "dft", "known_error": "In our tests of r²SCAN on three strongly magnetic metals, the net moment's fall with pressure was within 12% of the measured one in two of them, but three times too small in YFe₂, and in 29 crystals whose d ln m/d ln V was 1 or more, another meta-GGA found no magnetic order in half, and typically differed by a factor of two in the rest."}, "notes": ["The values leave out spin–orbit coupling."], "caution": "Some of these results are doubtful; see the notes after them.", "values": {"log_moment_slope_with_log_volume": null, "hydrostatic_bulk_modulus_GPa": 83.0}, "structure": {"cell": {"a": 4.003, "c": 7.993}, "sites": [["Y", "2g", 0, 0, 0.2301], ["Ni", "1c", "1/3", "2/3", 0], ["Ni", "1e", "2/3", "1/3", 0], ["Te", "1d", "1/3", "2/3", 0.5]], "relaxed_in": "r²SCAN", "starting_structure": "a guess, made by putting other elements into another crystal's structure, and relaxing or resizing it with learned potentials"}, "ground_state": {"method": "r²SCAN", "program": "dft", "energy_above_hull_meV_per_atom": 15, "magnetic_order": "ferromagnetic", "kind_of_order_is_decided_in_this_method": false}, "notes_on_the_results": {"notes": ["With 2% less and more volume (steps of 0.02 in ln V), and the shape and atoms relaxed, in the same magnetic order, the pressure changes by +1.74 and −1.58 GPa, which is a bulk modulus of 83.0 GPa. Each 1% of volume changes a by 0.36% and c by 0.29%.", "The integral of the spin density's size, which is 0.23 μB per atom, changes by +0.04% when squeezed and by −1.79% when stretched. Those make no single slope, as where the spin state changes. The squeezed side alone gives a d ln m/d ln V of −0.02 and the stretched side −0.90, and neither counts as a result.", "The remaining notes are on the crystal's structure and ground state.", "The magnetic order is undecided, since the lowest states are too close to rank with confidence. DFT often gives a metal weak moments that the real one lacks, so this one's may not be real."]}, "run_times": {"this_property": ["r²SCAN relaxation in a fixed cell, 7 runs (5 atoms, 1,008 k-points, spin-polarised): from 11 s (2 steps) to 33 s (3 steps) on 16 vCPUs (AMD EPYC), summing to 2.3 min."]}}